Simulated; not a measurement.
{"material": "amorphous SiO₂/largely crystalline HfO₂ with an oxide layer of 75% Y and 25% Gd", "family": "dipole layers between amorphous silica and largely crystalline hafnia", "design": {"dopant": "Y", "codopant": "Gd", "share": 25}, "added_cations_1e14_per_cm2": {"Gd": 1.81, "Y": 5.44}, "method": "Learned potentials made this structure. NEP89 quenched the two films, and PET-MAD relaxed them, and then, with every mass set to 25 u, melted the middle of the stack at 5000 K, held it at 3200 K for 4.5 ps, cooled it to 1400 K in 9 ps and then to 100 K, and relaxed it. r²SCAN in VASP at 420 eV (PAW, Γ point, dipole correction) then relaxed it for up to 12 steps, towards 0.12 eV/Å. Atoms tagged 0 stayed where the potentials put them, and those tagged 2 moved as one body. A threshold shift is the vacuum step of a blank, which is the same stack with a layer of HfO₂, less this stack's. The learned potential is poor for open 4f shells, so it melted Y in place of Gd, and only the DFT relaxation tells the two apart. There Gd is trivalent, with its 4f electrons held in the core, so their levels are left out of the gap. Our DFT code has no PAW file of Eu, Gd or Yb with 4f in the core, so VASP calculated these cells. The undoped ones are our DFT code's.", "check_against_measurements": "This method missed its check: for six elements, differences between mean shifts were 0.32 V off, where 0.25 was allowed and predicting no change gives 0.44. That supports a large change's direction, and not its size. The other quantities are unchecked. Measured with Gd alone, in other stacks: about −0.35 V from a cap of unknown dose, though +0.11 V without the gate's silicon overlayer (Caraveo-Frescas et al., Applied Physics Letters, 2012). Measured with Y alone, in other stacks: −0.14 V for 0.1 nm of its oxide, and −0.22 V for 0.7 nm (Zheng et al., IEEE Transactions on Electron Devices, 2022).", "limits": "There is no silicon channel, gate metal or fixed charge, and the layer was put at the interface by hand. The potentials have no explicit long-range electrostatics. PET-MAD's energies favour large dipoles more than r²SCAN's do, so it probably exaggerates differences between layers. The slab's free faces can set its gap. The melt's height is fixed by an assumed volume for each oxide, which the added thickness mostly repeats.", "note": "This is one small glass. Its step scatters from glass to glass by 0.6 to 1.2 V, depending on the layer, so only the mean of many is a prediction. A state's shares are of its weight inside VASP's PAW spheres, and another division would give other shares.", "zero_of_the_shifts": "The blank only adds HfO₂ to HfO₂, which should shift nothing, yet its vacuum step lies 0.26 ± 0.05 V from that of the stack with no layer, for an unknown cause. So the zero of these shifts is unsure by about that much, and those from the blank were mostly more negative than the measured ones.", "threshold_shift_of_all_cells_V": {"mean": -0.417, "standard_error": 0.066, "cells": 128, "mean_from_the_stack_with_no_layer": -0.152}, "r2SCAN": {"vacuum_step_hafnia_less_silica_eV": -0.795, "slab_gap_eV": 4.374, "highest_filled_state_shares": {"Si": 0.0, "O": 0.94, "Hf": 0.06, "Y": 0.0, "Gd": 0.0}, "lowest_empty_state_shares": {"Si": 0.0, "O": 0.13, "Hf": 0.87, "Y": 0.01, "Gd": 0.0}, "threshold_shift_V": -0.831, "largest_force_left_eV_per_angstrom": 0.09, "dopants": {"Gd": {"effective_coordination_number": 4.91, "oxygen_bond_angstrom": 2.267, "share_of_its_oxygens_on_Si": 0.56, "share_of_its_oxygens_on_Hf": 0.44}, "Y": {"effective_coordination_number": 5.34, "oxygen_bond_angstrom": 2.264, "share_of_its_oxygens_on_Si": 0.44, "share_of_its_oxygens_on_Hf": 0.56}}, "Si_O_Si_bridges": 41, "oxygens_on_one_Si": 14, "O_O_bonds": 0}, "structure_from_the_learned_potentials": {"cell_angstrom": [10.5, 10.5, 29.0], "elements": "Si Si O O Si O O Si O Si Si Si O O O O Si Si O O O O Si O O O O O Si O Si O O O O O Si O Si O Si O O O O O O O O O Si O Si Si Si Si O Si O O O O O Si Si O O O O O O Si O O O O O O Hf O O O O O Hf O O Hf O Hf O O Hf O O O Hf Hf O Hf Hf O O Hf O O O O Hf Hf O Hf Hf Hf O O O O Hf O O O O O O O Hf O Hf Hf O O Hf O O O O Hf Hf Hf O Hf O O Y Y Y O O Gd O Gd O O O Y O O Y O O O O Y", "tags": "10011110111001011101001010100101101010011100011111101000111000010011101011221221211222222111112112122221121222212121111222111111212221212121112211111111111111111111", "positions_angstrom": [[7.759, 6.19, 14.0], [10.06, 7.42, 6.234], [2.42, 7.739, 7.372], [3.908, 8.18, 9.731], [9.277, 10.444, 16.61], [0.649, 3.617, 9.292], [6.338, 5.13, 10.094], [6.4, 3.985, 6.78], [6.241, 0.204, 13.325], [2.488, 1.418, 11.939], [8.938, 1.363, 11.701], [7.18, 6.887, 5.927], [9.618, 8.591, 7.285], [3.984, 0.953, 12.32], [2.889, 2.609, 8.296], [0.664, 9.588, 10.046], [10.235, 3.681, 10.6], [7.753, 4.868, 9.418], [6.654, 5.325, 5.837], [8.692, 3.834, 10.18], [2.307, 5.9, 5.576], [6.117, 7.909, 5.197], [5.06, 4.861, 10.994], [0.992, 3.598, 6.77], [4.019, 4.182, 9.972], [8.722, 7.001, 5.368], [0.883, 8.567, 12.61], [6.251, 1.048, 8.344], [8.091, 9.01, 7.65], [5.368, 4.006, 12.28], [3.432, 8.661, 8.222], [2.304, 1.069, 10.373], [8.575, 0.649, 15.384], [0.709, 1.144, 8.217], [7.8, 6.177, 12.365], [4.889, 4.062, 7.349], [7.962, 7.113, 11.01], [2.571, 5.163, 8.05], [4.986, 8.916, 5.822], [4.449, 6.322, 11.49], [1.594, 0.185, 9.232], [1.352, 0.708, 12.83], [0.806, 8.001, 5.329], [0.138, 6.085, 6.994], [6.625, 2.439, 6.199], [2.376, 2.966, 12.401], [7.852, 1.344, 10.506], [9.277, 6.386, 14.516], [9.402, 10.343, 11.973], [8.438, 6.323, 9.666], [4.881, 7.817, 11.004], [2.778, 10.134, 8.215], [10.411, 9.191, 11.462], [1.266, 2.675, 8.105], [3.678, 4.028, 8.416], [6.469, 0.862, 6.719], [6.515, 7.824, 10.785], [5.19, 10.429, 12.138], [8.599, 2.186, 13.034], [7.447, 4.266, 7.979], [7.717, 10.283, 6.663], [4.834, 8.659, 7.428], [3.55, 8.438, 5.135], [6.93, 0.355, 9.64], [1.484, 5.181, 6.825], [7.299, 7.582, 7.413], [10.295, 2.162, 11.221], [7.835, 9.58, 9.147], [9.352, 7.921, 11.321], [5.354, 0.035, 5.794], [5.719, 10.45, 10.611], [2.321, 7.546, 5.757], [8.148, 10.044, 17.772], [4.785, 2.22, 18.253], [3.606, 4.303, 23.814], [6.051, 7.798, 23.862], [5.323, 10.232, 19.196], [6.371, 6.046, 22.05], [7.488, 0.798, 22.329], [7.229, 4.936, 14.94], [3.65, 6.042, 21.853], [1.476, 1.61, 15.312], [0.264, 6.184, 17.019], [8.904, 9.545, 21.853], [7.488, 4.297, 22.336], [8.858, 7.798, 23.81], [3.604, 0.798, 23.805], [2.239, 7.795, 22.331], [6.046, 0.793, 23.854], [1.048, 7.994, 17.412], [2.453, 9.43, 18.172], [3.526, 10.21, 15.144], [0.722, 2.759, 16.862], [10.05, 3.642, 18.338], [8.852, 0.8, 23.806], [10.35, 0.936, 17.401], [2.239, 5.74, 15.98], [10.152, 6.045, 23.438], [1.68, 5.095, 14.105], [2.239, 4.297, 22.336], [4.904, 9.544, 23.433], [6.37, 2.548, 22.047], [1.124, 9.546, 22.051], [6.555, 6.011, 19.617], [2.67, 0.712, 20.263], [6.05, 4.293, 23.865], [7.112, 5.882, 17.691], [8.898, 2.551, 21.853], [4.901, 6.044, 23.441], [2.236, 0.798, 22.334], [3.649, 2.554, 21.855], [3.468, 2.596, 19.662], [7.491, 7.795, 22.335], [8.806, 2.684, 19.617], [1.12, 6.045, 22.044], [2.113, 1.934, 18.233], [7.662, 4.35, 20.205], [4.919, 7.403, 19.682], [1.083, 0.301, 18.988], [8.856, 4.303, 23.811], [3.652, 9.543, 21.849], [1.119, 2.546, 22.044], [1.818, 7.745, 15.503], [2.661, 6.572, 17.849], [2.402, 3.825, 16.526], [4.895, 2.723, 14.865], [5.84, 6.306, 16.124], [7.675, 2.548, 17.997], [10.151, 9.545, 23.44], [3.321, 6.03, 19.667], [0.801, 7.794, 23.861], [0.795, 0.798, 23.863], [4.901, 2.546, 23.44], [4.935, 4.815, 19.455], [0.799, 4.294, 23.861], [2.404, 4.235, 20.142], [3.608, 7.796, 23.804], [3.85, 9.153, 19.726], [10.15, 2.546, 23.438], [8.681, 9.562, 19.752], [10.436, 8.984, 18.922], [6.44, 0.983, 18.16], [6.375, 9.544, 22.042], [8.898, 6.048, 21.853], [6.982, 1.959, 14.57], [3.82, 4.077, 13.692], [8.996, 5.017, 16.698], [5.283, 8.0, 16.713], [9.994, 3.548, 15.48], [0.354, 6.443, 13.062], [7.571, 0.841, 20.104], [1.517, 9.851, 14.558], [2.361, 7.748, 20.28], [0.096, 4.673, 11.808], [4.636, 8.864, 12.259], [5.456, 9.358, 15.098], [4.156, 5.646, 15.327], [10.052, 0.926, 20.028], [3.711, 1.64, 16.246], [10.328, 9.251, 16.18], [7.648, 7.843, 20.136], [5.912, 0.661, 16.256], [6.713, 7.345, 14.547], [0.424, 2.81, 13.58]]}, "structure_after_r2SCAN": {"cell_angstrom": [10.5, 10.5, 29.0], "elements": "Si Si O O Si O O Si O Si Si Si O O O O Si Si O O O O Si O O O O O Si O Si O O O O O Si O Si O Si O O O O O O O O O Si O Si Si Si Si O Si O O O O O Si Si O O O O O O Si O O O O O O Hf O O O O O Hf O O Hf O Hf O O Hf O O O Hf Hf O Hf Hf O O Hf O O O O Hf Hf O Hf Hf Hf O O O O Hf O O O O O O O Hf O Hf Hf O O Hf O O O O Hf Hf Hf O Hf O O Y Y Y O O Gd O Gd O O O Y O O Y O O O O Y", "tags": "10011110111001011101001010100101101010011100011111101000111000010011101011221221211222222111112112122221121222212121111222111111212221212121112211111111111111111111", "positions_angstrom": [[7.707, 6.007, 13.962], [10.06, 7.42, 6.234], [2.42, 7.739, 7.372], [3.892, 8.151, 9.718], [9.2, 10.156, 16.57], [0.668, 3.594, 9.319], [6.337, 5.025, 10.14], [6.4, 3.985, 6.78], [6.209, 0.087, 13.307], [2.438, 1.323, 11.922], [8.9, 1.314, 11.711], [7.18, 6.887, 5.927], [9.618, 8.591, 7.285], [3.944, 0.894, 12.339], [2.889, 2.609, 8.296], [0.626, 9.544, 10.0], [10.241, 3.652, 10.625], [7.742, 4.824, 9.434], [6.654, 5.325, 5.837], [8.709, 3.802, 10.162], [2.307, 5.9, 5.576], [6.117, 7.909, 5.197], [5.036, 4.81, 11.02], [0.992, 3.598, 6.77], [4.003, 4.164, 9.971], [8.722, 7.001, 5.368], [0.85, 8.484, 12.545], [6.251, 1.048, 8.344], [8.091, 9.01, 7.65], [5.309, 3.948, 12.309], [3.432, 8.661, 8.222], [2.297, 1.002, 10.355], [8.525, 0.354, 15.327], [0.709, 1.144, 8.217], [7.786, 6.078, 12.329], [4.889, 4.062, 7.349], [7.932, 7.056, 11.005], [2.571, 5.163, 8.05], [4.986, 8.916, 5.822], [4.438, 6.28, 11.473], [1.565, 0.151, 9.213], [1.302, 0.601, 12.795], [0.806, 8.001, 5.329], [0.138, 6.085, 6.994], [6.625, 2.439, 6.199], [2.312, 2.868, 12.357], [7.8, 1.323, 10.53], [9.204, 6.208, 14.536], [9.374, 10.292, 11.938], [8.388, 6.294, 9.639], [4.857, 7.768, 10.989], [2.778, 10.134, 8.215], [10.366, 9.128, 11.415], [1.266, 2.675, 8.105], [3.678, 4.028, 8.416], [6.469, 0.862, 6.719], [6.488, 7.782, 10.789], [5.147, 10.369, 12.126], [8.552, 2.087, 13.073], [7.447, 4.266, 7.979], [7.717, 10.283, 6.663], [4.834, 8.659, 7.428], [3.55, 8.438, 5.135], [6.895, 0.335, 9.648], [1.484, 5.181, 6.825], [7.299, 7.582, 7.413], [10.252, 2.125, 11.235], [7.811, 9.571, 9.144], [9.283, 7.902, 11.279], [5.354, 0.035, 5.794], [5.669, 10.415, 10.596], [2.321, 7.546, 5.757], [8.074, 9.712, 17.709], [4.69, 1.784, 18.269], [3.474, 3.924, 23.715], [5.92, 7.419, 23.763], [5.267, 9.722, 19.078], [6.239, 5.667, 21.951], [7.356, 0.419, 22.231], [7.167, 4.741, 14.892], [3.518, 5.664, 21.755], [1.449, 1.454, 15.292], [0.185, 5.896, 17.036], [8.773, 9.166, 21.754], [7.357, 3.918, 22.237], [8.727, 7.419, 23.712], [3.473, 0.42, 23.706], [2.108, 7.416, 22.233], [5.914, 0.414, 23.756], [0.936, 7.709, 17.33], [2.322, 9.127, 18.083], [3.434, 9.959, 15.083], [0.641, 2.503, 16.876], [9.908, 3.327, 18.329], [8.721, 0.421, 23.707], [10.287, 0.652, 17.334], [2.188, 5.447, 15.993], [10.021, 5.666, 23.34], [1.601, 4.734, 14.17], [2.108, 3.918, 22.237], [4.773, 9.164, 23.334], [6.238, 2.169, 21.949], [0.993, 9.167, 21.953], [6.384, 5.636, 19.567], [2.566, 0.341, 20.182], [5.918, 3.914, 23.766], [6.944, 5.574, 17.647], [8.767, 2.172, 21.755], [4.77, 5.665, 23.342], [2.104, 0.419, 22.235], [3.518, 2.175, 21.756], [3.356, 2.282, 19.612], [7.359, 7.416, 22.236], [8.664, 2.317, 19.54], [0.989, 5.666, 21.946], [2.0, 1.621, 18.217], [7.5, 3.961, 20.117], [4.778, 7.008, 19.623], [0.97, -0.024, 18.93], [8.725, 3.924, 23.712], [3.521, 9.164, 21.75], [0.988, 2.167, 21.945], [1.623, 7.376, 15.33], [2.602, 6.351, 17.779], [2.318, 3.592, 16.664], [4.866, 2.476, 14.927], [5.763, 6.069, 16.051], [7.57, 2.134, 17.913], [10.02, 9.166, 23.342], [3.178, 5.673, 19.589], [0.67, 7.414, 23.762], [0.664, 0.419, 23.764], [4.77, 2.167, 23.341], [4.766, 4.409, 19.395], [0.668, 3.915, 23.763], [2.255, 3.892, 20.077], [3.477, 7.418, 23.705], [3.717, 8.79, 19.635], [10.019, 2.167, 23.339], [8.565, 9.182, 19.678], [10.319, 8.643, 18.838], [6.327, 0.577, 18.118], [6.244, 9.165, 21.943], [8.767, 5.669, 21.754], [6.974, 1.748, 14.651], [3.783, 3.79, 13.718], [8.9, 4.765, 16.721], [5.186, 7.758, 16.604], [9.892, 3.3, 15.518], [0.424, 6.359, 13.227], [7.434, 0.452, 20.036], [1.405, 9.69, 14.51], [2.236, 7.391, 20.19], [0.087, 4.632, 11.846], [4.58, 8.807, 12.243], [5.376, 9.105, 14.976], [4.078, 5.376, 15.311], [9.909, 0.555, 19.935], [3.642, 1.342, 16.243], [10.25, 8.966, 16.134], [7.529, 7.459, 20.05], [5.834, 0.343, 16.207], [6.62, 7.131, 14.48], [0.381, 2.725, 13.592]]}, "run_times": ["melt and quench of 2 cells with the learned potential PET-MAD, 64 runs (164 atoms): 2,762 to 4,802 s each on 4 vCPUs (AMD EPYC, Intel Xeon).", "r²SCAN relaxation in VASP, 128 runs (164 atoms): 996 to 7,577 s each on 16 vCPUs (AMD EPYC, Intel Xeon).", "HSE06 single point in VASP, 4 runs (164 atoms): 1,537 to 2,194 s each on 16 vCPUs (AMD EPYC, Intel Xeon)."]}